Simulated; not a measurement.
{"material": "amorphous Si₇₈Al₂₂ oxynitride with 64% N", "family": "silicate glasses and oxynitrides", "design": {"base": "Si", "second": "Al", "second_percent": 22, "third": null, "third_percent": 0, "fourth": null, "fourth_percent": 0, "nitrogen": 64}, "nominal_atomic_percent": {"Al": 9.05, "N": 37.68, "O": 21.2, "Si": 32.07}, "method": "One cell of this glass, which learned potentials quenched from the melt and DFT then relaxed. One cell's values scatter about the glass's. Springs kept the hot anions from pairing. So fast a quench leaves more disorder than a real glass has, and the composition may really crystallise or unmix. VASP then calculated the cells in r²SCAN+rVV10 at one k-point, without spin. A cell counts as relaxed if no force is over 0.15 eV/Å. A learned potential proposes how the ions follow a strain or a field, and directions in which it slides are pinned. That can leave one cell's modulus a fifth too high. The moduli are Voigt's averages, an upper bound. Neighbours are counted within 1.32 times the cation's usual distance to its three nearest anions, and their means are over the cations. The mean bond length averages each kind of bond's median. The formation energy is from the elements' crystals and molecules, whose runs had their own cutoff and k-meshes, with no correction. The electrons' responses are plain r²SCAN's. The spectrum is of independent electrons on a finer mesh, with the empty bands raised by HSE06's shift. Tauc's line is fitted where α is 30,000 to 200,000 per cm, and no gap is given where it ends well below the cells' lowest transitions. The index is at 633 nm, from ε∞ in a finite field, with that spectrum's dispersion.", "check_against_measurements": {"summary": "Against measurements on dense films and bulk glasses of oxides and oxynitrides, this method's mean error, and its root-mean-square error in a change, were: density 1% low and 5% (45 cases); Young's modulus 18% low and 21% (29 cases); index 1% high and 3% (34 cases); dielectric constant κ 3% low and 37% (76 cases); Tauc gap 13% low and 23% (31 cases, and 1 with no value). Over amorphous materials of all sorts, they were 1% high and 2% for 50 bond lengths, and 1% high and 13% for 53 coordination numbers. No formation energy or thermal conductivity was compared.", "properties": {"density": {"bar": "met", "least_change_taken_as_resolved": "12%"}, "Young's modulus": {"bar": "missed, with an error in a change of 21% (23% among films), against a bar of 11% and 64% for predicting no change", "least_change_taken_as_resolved": "26%"}, "refractive index": {"bar": "missed, with an error in a change of 4.1% among films, against a bar of 3.5% and 19% for predicting no change", "least_change_taken_as_resolved": "7%"}, "dielectric constant κ": {"bar": "missed, with an error in a change of 37% (45% among films), against a bar of 15% and 90% for predicting no change", "least_change_taken_as_resolved": "45%"}, "Tauc gap": {"bar": "missed, with an error in a change of 23%, against a bar of 9% and 39% for predicting no change", "least_change_taken_as_resolved": "26%"}, "mean bond length": {"bar": "missed, with an error in a change of 2.7% among films, against a bar of 2% and 22% for predicting no change", "least_change_taken_as_resolved": "4%"}, "mean coordination number": {"bar": "missed, with an error in a change of 13% (15% among films), against a bar of 10% and 69% for predicting no change", "least_change_taken_as_resolved": "17%"}}}, "atoms_in_the_cell": {"Al": 9, "N": 37, "O": 20, "Si": 31}, "density_g_per_cm3": 2.931, "youngs_modulus_gpa": 210.223, "mean_coordination": 4.025, "mean_bond_length_angstrom": 1.742, "formation_energy_ev_per_atom": -1.712, "bulk_modulus_gpa": 147.9, "shear_modulus_gpa": 83.217, "failures": [], "structure_from_the_learned_potential": {"cubic_cell_side_angstrom": 10.359, "positions_angstrom": {"Al": [[2.411, 0.948, 7.475], [2.976, 6.041, 6.133], [7.144, 3.844, 7.81], [9.193, 7.405, 2.745], [9.209, 9.982, 0.843], [0.851, 8.379, 6.782], [4.525, 9.599, 3.09], [5.794, 1.626, 9.577], [8.184, 2.796, 0.327]], "N": [[3.908, 10.25, 7.185], [8.394, 9.153, 4.918], [3.509, 5.682, 9.228], [5.945, 7.36, 10.128], [8.583, 8.511, 10.215], [0.797, 7.663, 9.47], [5.918, 2.038, 1.067], [4.193, 3.523, 4.385], [7.84, 3.979, 1.77], [9.744, 3.228, 9.792], [7.728, 6.713, 1.875], [2.762, 8.839, 2.94], [5.952, 10.246, 8.96], [0.79, 6.668, 3.003], [9.271, 4.357, 4.444], [9.491, 7.836, 7.272], [3.103, 6.915, 1.027], [5.419, 4.987, 0.874], [8.753, 6.071, 9.602], [1.602, 9.684, 7.944], [1.313, 5.441, 5.586], [1.803, 2.512, 3.497], [0.807, 8.853, 5.013], [5.555, 8.565, 4.347], [0.908, 5.131, 8.365], [6.462, 0.343, 5.874], [3.147, 4.16, 7.008], [7.29, 2.277, 3.793], [2.59, 1.756, 5.849], [4.426, 2.95, 9.474], [2.447, 7.36, 7.29], [4.68, 9.332, 1.208], [10.005, 9.167, 2.673], [4.576, 6.176, 5.412], [0.357, 3.013, 6.259], [10.285, 0.317, 9.9], [8.777, 4.612, 7.433]], "O": [[9.85, 2.698, 2.48], [2.091, 9.55, 0.429], [7.198, 2.663, 9.14], [6.071, 5.259, 3.451], [9.323, 6.87, 4.572], [3.293, 5.612, 3.22], [7.167, 6.894, 5.864], [7.76, 2.789, 6.27], [4.256, 0.984, 3.413], [3.874, 8.481, 9.237], [3.642, 3.142, 1.835], [5.336, 2.514, 6.379], [1.643, 2.051, 8.579], [8.201, 1.088, 1.275], [5.54, 8.337, 7.024], [6.677, 10.284, 3.004], [10.25, 0.984, 4.719], [1.358, 4.585, 1.652], [1.403, 2.104, 0.818], [5.678, 4.731, 7.879]], "Si": [[0.134, 5.672, 4.429], [8.56, 3.404, 3.188], [8.563, 7.685, 5.861], [4.544, 6.3, 0.121], [4.214, 4.311, 8.451], [9.167, 3.709, 6.077], [1.143, 2.044, 5.01], [5.639, 7.454, 5.622], [5.289, 8.991, 10.003], [3.121, 8.64, 1.279], [6.812, 9.657, 4.541], [1.056, 9.44, 9.568], [6.763, 5.262, 1.982], [4.813, 3.329, 0.747], [3.513, 2.397, 3.269], [6.612, 1.969, 5.413], [5.563, 9.989, 7.248], [1.259, 8.41, 3.434], [4.587, 5.149, 4.067], [3.808, 2.929, 5.907], [9.886, 9.802, 4.364], [1.034, 3.018, 2.067], [7.636, 7.122, 0.202], [9.471, 7.545, 9.021], [1.354, 4.262, 6.928], [6.871, 1.394, 2.302], [0.566, 1.949, 9.78], [2.176, 5.916, 2.114], [1.947, 6.455, 8.818], [3.192, 8.876, 7.826], [9.637, 4.722, 8.919]]}}, "structure_relaxed_by_dft": {"cubic_cell_side_angstrom": 10.341, "positions_angstrom": {"Al": [[2.411, 0.943, 7.457], [2.965, 6.02, 6.134], [7.125, 3.828, 7.779], [9.18, 7.386, 2.737], [9.192, 9.971, 0.845], [0.853, 8.371, 6.772], [4.534, 9.583, 3.084], [5.78, 1.62, 9.553], [8.157, 2.788, 0.324]], "N": [[3.906, 10.233, 7.168], [8.377, 9.129, 4.919], [3.505, 5.674, 9.21], [5.933, 7.349, 10.112], [8.562, 8.508, 10.2], [0.794, 7.659, 9.46], [5.912, 2.036, 1.054], [4.196, 3.511, 4.383], [7.824, 3.974, 1.761], [9.725, 3.223, 9.783], [7.709, 6.709, 1.875], [2.766, 8.838, 2.936], [5.951, 10.226, 8.941], [0.794, 6.661, 2.999], [9.255, 4.349, 4.431], [9.482, 7.818, 7.259], [3.076, 6.913, 1.008], [5.404, 4.98, 0.874], [8.737, 6.069, 9.594], [1.605, 9.668, 7.932], [1.309, 5.424, 5.583], [1.801, 2.486, 3.483], [0.807, 8.846, 5.005], [5.54, 8.54, 4.336], [0.906, 5.125, 8.367], [6.45, 0.338, 5.862], [3.137, 4.155, 6.999], [7.271, 2.269, 3.782], [2.587, 1.751, 5.83], [4.411, 2.941, 9.455], [2.44, 7.348, 7.281], [4.682, 9.324, 1.208], [9.989, 9.151, 2.67], [4.56, 6.155, 5.411], [0.349, 3.009, 6.245], [10.259, 0.316, 9.872], [8.758, 4.606, 7.423]], "O": [[9.836, 2.694, 2.47], [2.085, 9.55, 0.438], [7.186, 2.653, 9.11], [6.066, 5.246, 3.453], [9.311, 6.851, 4.565], [3.294, 5.6, 3.201], [7.151, 6.868, 5.848], [7.735, 2.8, 6.245], [4.285, 0.982, 3.416], [3.866, 8.475, 9.229], [3.635, 3.127, 1.836], [5.323, 2.499, 6.388], [1.631, 2.053, 8.544], [8.189, 1.09, 1.273], [5.523, 8.314, 7.013], [6.68, 10.251, 2.991], [10.211, 0.988, 4.712], [1.356, 4.574, 1.648], [1.41, 2.089, 0.804], [5.67, 4.731, 7.864]], "Si": [[0.144, 5.657, 4.418], [8.545, 3.399, 3.176], [8.546, 7.658, 5.853], [4.533, 6.293, 0.121], [4.209, 4.307, 8.44], [9.145, 3.711, 6.064], [1.133, 2.04, 5.001], [5.623, 7.428, 5.612], [5.29, 8.979, 9.987], [3.123, 8.637, 1.275], [6.798, 9.631, 4.533], [1.056, 9.432, 9.553], [6.751, 5.255, 1.978], [4.8, 3.322, 0.744], [3.511, 2.384, 3.273], [6.594, 1.96, 5.4], [5.561, 9.969, 7.234], [1.261, 8.409, 3.424], [4.579, 5.136, 4.063], [3.801, 2.923, 5.902], [9.856, 9.784, 4.36], [1.037, 3.002, 2.054], [7.622, 7.115, 0.203], [9.451, 7.542, 9.004], [1.343, 4.244, 6.936], [6.852, 1.387, 2.295], [0.558, 1.945, 9.755], [2.17, 5.912, 2.104], [1.943, 6.446, 8.817], [3.193, 8.858, 7.81], [9.617, 4.715, 8.908]]}}, "run_times": ["melt and quench on the learned potential PET-MAD-S 1.6 (with VASP's single points, to correct its pressure), 6 runs (97 to 102 atoms): 6,983 to 9,244 s each on 4 vCPUs (AMD EPYC).", "r²SCAN+rVV10 relaxation in VASP, 6 runs (97 to 102 atoms): 198 to 857 s each on 16 vCPUs (AMD EPYC, Intel Xeon).", "r²SCAN response to a field in VASP, 4 runs (97 to 102 atoms): 378 to 2,384 s each on 16 vCPUs (AMD EPYC, Intel Xeon).", "r²SCAN+rVV10 force constants in VASP, 4 runs (97 to 102 atoms): 412 to 597 s each on 16 vCPUs (AMD EPYC, Intel Xeon).", "r²SCAN+rVV10 elastic constants in VASP, 6 runs (97 to 102 atoms): 501 to 728 s each on 16 vCPUs (AMD EPYC, Intel Xeon).", "HSE06 levels in VASP, 4 runs (97 to 102 atoms): 86 to 146 s each on 16 vCPUs (AMD EPYC).", "r²SCAN optical spectrum in VASP, 4 runs (97 to 102 atoms): 339 to 544 s each on 16 vCPUs (AMD EPYC, Intel Xeon)."]}